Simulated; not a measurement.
{"formula": "Gd2Zn(SO4)2(TeO3)2", "space_group": "P-1", "property": "magnetic ground state among collinear orders", "method": {"name": "r²SCAN", "program": "dft", "known_error": "On compounds whose moments are Gd's in our tests, it told rightly whether a magnet has a net moment or is an antiferromagnet in 74 of 88, and gave a net moment to 14 of the 68 antiferromagnets. Its competing phases and elements may have used one too. Put on one zero, their energies agreed within 0.13 meV per atom in nine of ten, but about one magnetic run in fifty ended in another state."}, "notes": ["The moments are spins alone, and a site's is that within a sphere whose radius is about 0.4 of its atom's shortest bond.", "The values with spin–orbit coupling rest on a further run, with no atom moved and the spins started along c. All the others leave it out.", "The gap in r²SCAN is typically 20 to 30% too narrow, by our tests.", "With spin–orbit coupling a gap in r²SCAN is usually too narrow, so it needn't be nearer the real one than the gap without."], "caution": "Some of these results are doubtful; see the notes after them.", "structure": {"cell": {"a": 5.286, "b": 7.879, "c": 8.147, "alpha": 64.13, "beta": 73.21, "gamma": 85.59}, "sites": [["Gd", "2i", 0.0813, 0.2516, 0.5167], ["Zn", "1a", 0, 0, 0], ["Te", "2i", 0.4837, 0.7293, 0.1587], ["S", "2i", 0.2363, 0.7526, 0.7522], ["O", "2i", 0.1057, 0.5912, 0.7567], ["O", "2i", 0.1281, 0.7721, 0.9303], ["O", "2i", 0.1798, 0.9218, 0.589], ["O", "2i", 0.2503, 0.924, 0.1638], ["O", "2i", 0.253, 0.5627, 0.3921], ["O", "2i", 0.2801, 0.1923, 0.7512], ["O", "2i", 0.4764, 0.2688, 0.281]], "relaxed_in": "r²SCAN", "starting_structure": "a calculated one from the Materials Project"}, "values": {"magnetic_order": "ferromagnetic", "kind_of_order_is_decided_in_this_method": false, "net_moment_μB_per_formula_unit": 14.0, "magnetisation_T": 0.56, "site_moments_μB": {"Gd": 6.87}, "with_spin_orbit": {"sizes_of_spin_moments_μB": {"Gd": 6.84}, "net_spin_moment_μB_per_formula_unit": 13.94}, "without_it_on_the_same_k_points": {"sizes_of_spin_moments_μB": {"Gd": 6.87}, "net_spin_moment_μB_per_formula_unit": 14.0}, "list_of_orders": [{"order": "spins opposed in all of the Gd–Gd pairs at 3.85 Å, all at 5.29 Å and all at 6.92 Å", "energy_meV_per_magnetic_atom": -0.2}, {"order": "spins opposed in all of the Gd–Gd pairs at 3.85 Å, none at 5.29 Å and all at 6.92 Å", "energy_meV_per_magnetic_atom": -0.2}, {"order": "spins opposed in all of the Gd–Gd pairs at 3.85 Å, none at 5.29 Å and none at 6.92 Å", "energy_meV_per_magnetic_atom": -0.2}, {"order": "spins opposed in all of the Gd–Gd pairs at 3.85 Å, all at 5.29 Å and none at 6.92 Å", "energy_meV_per_magnetic_atom": -0.1}, {"order": "parallel spins", "energy_meV_per_magnetic_atom": 0}]}, "ground_state": {"method": "r²SCAN", "program": "dft", "energy_above_hull_meV_per_atom": 0}, "notes_on_the_results": {"notes": ["By their coarse meshes of k-points, the list's energies can be several meV off.", "The lowest orders that were compared lie within 1 meV per magnetic atom of each other, so in this method the crystal would order only below about 10 K, if at all, unless other pairs of spins couple more strongly.", "The magnetic order is undecided, since the lowest states are too close to rank with confidence. One of them has opposed spins and no net moment, and the values are for another.", "No state is clearly lower than this one, of those found from 16 collinear starts. The list's distances and energies, per Gd, are from rougher runs with fewer k-points, on the structure relaxed from parallel spins. With the two compared states relaxed and with the full k-points, the lowest of them lies 0.1 meV per Gd below this state, which is too little to count. In the rougher runs, an opposed order at −0.1 meV per Gd has a gap in r²SCAN that is 0.05 eV wider than parallel spins'. The list leaves out further states, from 0.0 up."]}}